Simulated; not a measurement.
{"formula": "ScCu2In", "space_group": "P6_3/mmc", "property": "Bader charges", "method": {"name": "r²SCAN, with Bader's analysis of the density", "program": "our DFT code", "known_error": "In our tests on over 100 crystals, our DFT code's and VASP's mean charges of an element differed by 0.01 e in the median, and by about 0.3 e at most, in perchlorates, where our DFT code's match a calculation with all the electrons."}, "notes": ["A Bader charge is not an oxidation state: in a salt it's usually smaller, and in an alloy it also counts how the atoms share the space.", "Our own script averages the atoms' charges, and gives any maximum of the density on a bond between two like atoms of a non-metal or metalloid to those atoms.", "Electrons between the atoms, as in an electride, count as an atom's unless the density has a maximum there."], "caution": "The crystal's structure or ground state is in some doubt; see the notes after the results.", "values": {"mean_charges_e": {"Sc": 1.49, "Cu": -0.63, "In": -0.24}, "mean_basin_volumes_Å3": {"Sc": 11.8, "Cu": 16.3, "In": 22.1}}, "structure": {"cell": {"a": 4.492, "c": 7.6}, "sites": [["Sc", "2a", 0, 0, 0], ["Cu", "4f", "1/3", "2/3", 0.597], ["In", "2c", "1/3", "2/3", 0.25]], "relaxed_in": "r²SCAN", "starting_structure": "a calculated one from the Open Quantum Materials Database"}, "ground_state": {"method": "r²SCAN", "program": "our DFT code", "energy_above_hull_meV_per_atom": 73, "magnetic_order": "none"}, "notes_on_the_results": {"notes": ["The remaining notes are on the crystal's structure and ground state.", "Another structure of this formula, a measured one (COD 1524629) in space group Fm-3m, lies 64 meV per atom below the crystal."]}, "run_times": {"this_property": ["Our DFT code, r²SCAN single point with Bader charges (8 atoms, 847 k-points): 35 s on 4 vCPUs (Intel Xeon)."]}}